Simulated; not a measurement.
{"formula": "Na2ZrMo3O12", "space_group": "C2/c", "property": "effective masses", "method": {"name": "r²SCAN without spin–orbit coupling or phonons, as the bare bands' conductivity masses, averaged over each edge's carriers at 300 K", "program": "The DFT code and BoltzTraP2 26.3.1"}, "notes": ["A carrier's mass is the harmonic mean over directions.", "The distance to the next band is the least at one k-point, among the states within 0.1 eV of the edge.", "Coordinates of k are in the reciprocal axes of the conventional cell.", "The remaining notes are on the crystal's structure and ground state.", "A real form can lie above another if it is made at high pressure or temperature. DFT can also misrank two forms, as r²SCAN puts rutile above anatase, and hcp Co above bcc.", "In a wide-gap oxide of Ti, V, Nb, Ta, Mo or W, the gap in r²SCAN is typically 0 to 15% below the measured edge of absorption, by our tests."], "caution": "Some of these results are doubtful; see the notes after them.", "values": {"electron_mass_mₑ": 4.8, "electron_masses_by_direction_mₑ": {"along c": 2.2, "normal to the bc plane": 9.2, "along b": 20}, "electron_density_of_states_mass_mₑ": 4.5, "effective_density_of_conduction_states_at_300_K_per_cm3": 2.4e+20, "conduction_bottom_at": "Γ", "distance_to_the_next_conduction_band_eV": 0.17, "hole_mass_mₑ": 6.4, "hole_masses_by_direction_mₑ": {"at 4° from c": 4.5, "along b": 6.6, "at 4° from the normal to the bc plane": 10}, "hole_density_of_states_mass_mₑ": 6.9, "effective_density_of_valence_states_at_300_K_per_cm3": 4.6e+20, "valence_top_at": "near k = (1.11, 0, −0.26)", "distance_to_the_next_valence_band_eV": 0.0}, "structure": {"cell": {"a": 16.335, "b": 11.289, "c": 5.014, "beta": 103.74}, "sites": [["Na", "8f", 0.1625, 0.12, 0.407], ["Zr", "4e", 0, 0.3742, 0.25], ["Mo", "4e", 0, 0.8562, 0.25], ["Mo", "8f", 0.1633, 0.3933, 0.8945], ["O", "8f", 0.0493, 0.23, 0.5222], ["O", "8f", 0.0731, 0.462, 0.624], ["O", "8f", 0.0785, 0.0561, 0.9461], ["O", "8f", 0.103, 0.3092, 0.0868], ["O", "8f", 0.2184, 0.2957, 0.7441], ["O", "8f", 0.2323, 0.4705, 0.1626]], "relaxed_in": "r²SCAN", "starting_structure": "a calculated one from the Materials Project"}, "ground_state": {"method": "r²SCAN", "program": "dft", "energy_above_hull_meV_per_atom": 7, "magnetic_order": "none"}, "notes_on_the_results": {"notes": ["The remaining notes are on the crystal's structure and ground state.", "The crystal's relaxation moved far from the starting structure.", "The crystal lies 7 meV per atom above another structure of this formula, one built by analogy with a form of Na₂ThMo₃O₁₂, in space group C2/c too but with its atoms arranged differently."], "on_the_method": {"known_error": "We have no test on bands as narrow as its electrons' and holes', whose masses depend strongly on the functional, and whose real carriers often hop as small polarons."}}, "run_times": {"this_property": ["r²SCAN single point with band energies, 5 runs (36 atoms, 24 k-points): from 19 s (bands at 42 k-points) to 57 s (bands at 320 k-points) on 16 vCPUs (AMD EPYC), summing to 3.5 min.", "BoltzTraP2, band interpolation and Boltzmann transport (36 atoms, 13 bands, 413 irreducible k-points): 7 s on 4 vCPUs (AMD EPYC).", "Together these used 56 vCPU-minutes."]}}